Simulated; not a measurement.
{"formula": "Pt2Sb", "space_group": "Cmc2_1", "property": "orbital make-up of the electronic states", "method": {"name": "r²SCAN, with Löwdin's projections of the states", "program": "our DFT code", "known_error": "In our tests on 61 crystals, our DFT code and VASP agreed within 0.05 eV on a centre and 1 point on a share nine times in ten, but another choice of orbitals often changes a share by 10 to 60% of itself, and typically moves a centre by 0.1 eV, or by 0.3 for an early metal's d and 0.7 for a metal's p."}, "notes": ["Our DFT code projects the states on free atoms' orbitals, made orthogonal by Löwdin's method, and our own script averages over energy, so counts and shares are approximate.", "A shell's centre is the mean energy of the middle 80% of its filled states, over all its element's atoms, and its marks are the means around their 10% and 90% points. Its count includes its share of the bonds, so a formally empty shell has one too.", "Energies are from the Fermi level, and states are counted down to −12 eV, or −17 for Sb 5s and Sb 5p. A shell may have gaps between its marks, so its centre is a mean and needn't be a level. Weight in a distant band can pull a mark far out, and the centre too.", "Densities of states are of both spins, and are converged to about 5%, except beside narrow peaks and in dips. Those at the Fermi level are averaged over about 0.1 eV, so beside a steep edge they take in its tail.", "The rest of the states lies in shells that aren't named, such as most elements' outer s, or in no orbital, as between the atoms. Most metals' empty p shells aren't projected on, so their neighbours' counts and shares take in part of that weight.", "These states are calculated without spin–orbit coupling, which would split Pt 5d and Sb 5p."], "structure": {"cell": {"a": 3.712, "b": 11.09, "c": 5.363}, "sites": [["Pt", "4a", 0, 0.0268, 0], ["Pt", "4a", 0, 0.3636, 0.153], ["Sb", "4a", 0, 0.3155, 0.6684]], "relaxed_in": "r²SCAN", "starting_structure": "a calculated one from the Alexandria database"}, "values": {"filled_shells": {"Pt 5d": {"electrons_per_atom": 9.0, "centre_eV": -3.41, "lower_mark_eV": -5.6, "upper_mark_eV": -1.4}, "Sb 5s": {"electrons_per_atom": 1.7, "centre_eV": -9.85, "lower_mark_eV": -11.9, "upper_mark_eV": -2.7}, "Sb 5p": {"electrons_per_atom": 3.1, "centre_eV": -4.5, "lower_mark_eV": -7.3, "upper_mark_eV": -1.0}}, "states_at_the_fermi_level_per_eV_per_atom": 0.46, "mean_states_per_eV_per_atom_in_ranges_from_the_fermi_level": {"−1.5 to 0 eV": 0.67, "−0.3 to 0 eV": 0.5, "0 to 0.3 eV": 0.48, "0 to 1.5 eV": 0.4}, "shares_at_the_fermi_level_percent": {"Pt 5d": 52, "Sb 5p": 22, "Sb 5s": 7, "the rest": 19}, "states_at_the_fermi_level_per_eV_per_atom_of_its_element": {"Pt 5d": 0.36, "Sb 5s": 0.094, "Sb 5p": 0.31}}, "ground_state": {"method": "r²SCAN", "program": "our DFT code", "energy_above_hull_meV_per_atom": 57, "magnetic_order": "none"}, "notes_on_the_results": {"notes": ["Within 1.5 eV of the Fermi level the density of states, per eV and atom and averaged over about 0.1 eV, is highest (1.14) at the lower end of that range. Within 1.5 eV of the Fermi level it is lowest (0.30) at +0.75 eV.", "The remaining notes are on the crystal's structure and ground state.", "Another structure of this formula, one built by analogy with a form of PtSnSb, in space group Aea2, lies 51 meV per atom below the crystal."]}, "run_times": {"this_property": ["Our DFT code, r²SCAN single point with density of states (6 atoms, 700 k-points, 4,332-point k-mesh for the density of states): 81 s on 16 vCPUs (Intel Xeon)."]}}